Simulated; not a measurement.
{"formula": "LaZn3Ge", "space_group": "Cmcm", "property": "relaxed structure and formation energy", "method": {"name": "r²SCAN", "program": "dft", "known_error": "On alloys and other crystals with few anions or none in our tests, it missed measured formation enthalpies by 0.05 eV per atom and volumes by 1.5% on average. Its competing phases and elements may have used one too. Put on one zero, their energies agreed within 0.13 meV per atom in nine of ten, but about one magnetic run in fifty ended in another state."}, "notes": ["The hull is built from a list of measured and predicted phases of these elements, in the same method. Most of those were relaxed by a learned potential and then loosely by DFT, which in a few left the potential's cell as it was.", "The states at the Fermi level are averaged over about 0.1 eV.", "A label such as Zn1 counts that element's sites, in the structure's order.", "The formation energy is relative to double hcp La, hcp Zn and diamond Ge.", "Our list of phases has no other structure of this formula, so none was compared."], "values": {"formation_energy_eV_per_atom": -0.533, "energy_above_hull_meV_per_atom": 0, "cohesive_energy_eV_per_atom": 2.98, "band_gap_eV": 0.0, "states_at_fermi_level_per_eV_per_atom": 0.3, "unenhanced_sommerfeld_coefficient_mJ_per_K2_per_mol_of_atoms": 0.71, "density_g_per_cm3": 7.05, "volume_Å3_per_atom": 19.2, "magnetic_order": "none", "dimensions_of_bonding": 3, "is_polar": false, "nearest_neighbours_Å": {"Zn–Ge": 2.49, "Zn–Zn": 2.52, "La–Ge": 3.23}, "neighbours": {"La": "4 Ge (2 at 3.23 and 2 at 3.26 Å) and 12 Zn at 3.26 to 3.40 Å", "Zn1": "1 Ge at 2.49 Å, 4 Zn at 2.52 Å and 4 La (2 at 3.26 and 2 at 3.31 Å)", "Zn2": "6 Zn (2 at 2.52, 2 at 3.00 and 2 at 3.04 Å), 2 Ge at 2.58 Å and 4 La (2 at 3.38 and 2 at 3.40 Å) [distorted cuboctahedron]", "Ge": "5 Zn (1 at 2.49 and 4 at 2.58 Å) and 4 La (2 at 3.23 and 2 at 3.26 Å)"}, "lowest_mixture_of_other_formulas": [{"formula": "LaZnGe", "space_group": "P6_3/mmc", "share_of_atoms": 0.375, "formation_energy_eV_per_atom": -0.802, "structure_is_by_analogy": true}, {"formula": "LaZn13", "space_group": "Fm-3c", "share_of_atoms": 0.35, "formation_energy_eV_per_atom": -0.249, "structure_is_from": "the Materials Project"}, {"formula": "La2Zn6Ge3", "space_group": "P-62m", "share_of_atoms": 0.275, "formation_energy_eV_per_atom": -0.513, "structure_is_from": "the Materials Project"}], "energy_above_that_mixture_meV_per_atom": -4}, "structure": {"cell": {"a": 6.079, "b": 10.53, "c": 6.001}, "sites": [["La", "4c", 0, 0.2486, 0.25], ["Zn", "4c", 0, 0.8736, 0.25], ["Zn", "8e", 0.2497, 0, 0], ["Ge", "4c", 0, 0.6373, 0.25]], "relaxed_in": "r²SCAN", "before_relaxation": {"source": "a calculated one from the Alexandria database", "space_group": "Cmcm", "cell": {"a": 6.126, "b": 10.717, "c": 5.984}, "sites": [["La", "4c", 0, 0.2472, 0.25], ["Zn", "4c", 0, 0.8765, 0.25], ["Zn", "8e", 0.2566, 0, 0], ["Ge", "4c", 0, 0.643, 0.25]]}}, "notes_on_the_results": {"notes": ["DFT reaches this structure both by itself and after a learned potential has taken the relaxation's first steps. No distortion of lower symmetry was looked for, except any that an order of spins or orbitals brings, so the crystal may be unstable against one.", "No lower state came from starting with parallel spins."]}, "run_times": {"relaxation_and_ground_state": ["The learned potential PET-MAD, first guess at the structure, which DFT may not use (10 atoms): 10 s on 4 vCPUs (AMD EPYC).", "r²SCAN single point, 6 runs (10 atoms): from 10 s (180 k-points, light settings) to 23 s (448 k-points) on 4 vCPUs (AMD EPYC), summing to 99 s.", "r²SCAN relaxation, 2 runs (10 atoms): 15 s (192 k-points, 8 steps) and 17 s (448 k-points, 4 steps) on 16 vCPUs (AMD EPYC).", "r²SCAN relaxation (10 atoms, 96 k-points, 4 steps): 17 s on 4 vCPUs (AMD EPYC).", "r²SCAN single point with band energies (10 atoms, 240 k-points, bands at 211 k-points): 19 s on 16 vCPUs (AMD EPYC).", "Together these used 22 vCPU-minutes."]}}